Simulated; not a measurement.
{"formula": "RbTi5Se8", "space_group": "C2/m", "property": "orbital make-up of the electronic states", "method": {"name": "r²SCAN, with Löwdin's projections of the states", "program": "our DFT code", "known_error": "In our tests on 61 crystals, our DFT code and VASP agreed within 0.05 eV on a centre and 1 point on a share nine times in ten, but another choice of orbitals often changes a share by 10 to 60% of itself, and typically moves a centre by 0.1 eV, or by 0.3 for an early metal's d and 0.7 for a metal's p."}, "notes": ["Our DFT code projects the states on free atoms' orbitals, made orthogonal by Löwdin's method, and our own script averages over energy, so counts and shares are approximate.", "A shell's centre is the mean energy of the middle 80% of its filled states, over all its element's atoms, and its marks are the means around their 10% and 90% points. Its count includes its share of the bonds, so a formally empty shell has one too.", "Energies are from the Fermi level, and states are counted down to −17 eV. A shell may have gaps between its marks, so its centre is a mean and needn't be a level. Weight in a distant band can pull a mark far out, and the centre too.", "Densities of states are of both spins, and are converged to about 5%, except beside narrow peaks and in dips. Those at the Fermi level are averaged over about 0.1 eV, so beside a steep edge they take in its tail.", "The empty d shell of Rb isn't projected on, though those of Ca, Sr and Ba are. So the other atoms' figures take in part of that weight, and can read up to about a fifth higher than they would beside one of those three.", "The rest of the states lies in shells that aren't named, such as most elements' outer s, or in no orbital, as between the atoms. Most metals' empty p shells aren't projected on, so their neighbours' counts and shares take in part of that weight.", "These states are calculated without spin–orbit coupling, which would split Rb 4p and Se 4p.", "The remaining notes are on the crystal's structure and ground state.", "Without a U, r²SCAN can turn an insulating sulfide or selenide with moments into a metal, as r²SCAN did GaV₄S₈ in our tests, though most such metals had no gap in HSE06 either.", "r²SCAN can give a metal moments that are too large, or that the real one lacks, and can choose the wrong order."], "caution": "The crystal's structure or ground state is in some doubt; see the notes after the results.", "values": {"filled_shells": {"Rb 4p": {"electrons_per_atom": 6.0, "centre_eV": -12.12, "lower_mark_eV": -12.6, "upper_mark_eV": -12.0}, "Ti 3d": {"electrons_per_atom": 2.8, "centre_eV": -2.57, "lower_mark_eV": -6.7, "upper_mark_eV": -0.2}, "Se 4p": {"electrons_per_atom": 4.7, "centre_eV": -3.65, "lower_mark_eV": -5.4, "upper_mark_eV": -2.1}}, "states_at_the_fermi_level_per_eV_per_atom": 0.4, "mean_states_per_eV_per_atom_in_ranges_from_the_fermi_level": {"−1.5 to 0 eV": 0.28, "−0.3 to 0 eV": 0.54, "0 to 0.3 eV": 0.35, "0 to 1.5 eV": 0.84}, "shares_at_the_fermi_level_percent": {"Ti 3d": 88, "Se 4p": 9, "the rest": 3}, "states_at_the_fermi_level_per_eV_per_atom_of_its_element": {"Ti 3d": 0.99, "Se 4p": 0.064}}, "structure": {"cell": {"a": 19.044, "b": 3.663, "c": 9.202, "beta": 104.34}, "sites": [["Rb", "2a", 0, 0, 0], ["Ti", "2d", 0, 0.5, 0.5], ["Ti", "4i", 0.1554, 0, 0.494], ["Ti", "4i", 0.2087, 0, 0.8515], ["Se", "4i", 0.0735, 0, 0.6702], ["Se", "4i", 0.2597, 0, 0.3384], ["Se", "4i", 0.3377, 0, 0.0036], ["Se", "4i", 0.412, 0, 0.6766]], "relaxed_in": "r²SCAN", "starting_structure": "a calculated one from the Materials Project"}, "ground_state": {"method": "r²SCAN", "program": "our DFT code", "energy_above_hull_meV_per_atom": 0, "magnetic_order": "antiferromagnetic", "kind_of_order_is_decided_in_this_method": false}, "notes_on_the_results": {"notes": ["Within 1.5 eV of the Fermi level the density of states, per eV and atom and averaged over about 0.1 eV, is highest (1.32) at +1.10 eV. Within 1.5 eV of the Fermi level it is lowest (0.025) at −0.95 eV.", "The remaining notes are on the crystal's structure and ground state.", "The magnetic order is undecided, since the lowest states are too close to rank with confidence."]}, "run_times": {"this_property": ["Our DFT code, r²SCAN single point with density of states (28 atoms, 10×10×10 k-mesh, 18×18×18 k-mesh for the density of states, spin-polarised): 62 min on 32 vCPUs (AMD EPYC)."]}}